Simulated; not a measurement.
{"formula": "SrCdTi2O6", "space_group": "C2/c", "property": "spin–orbit splittings at the band edges", "method": {"name": "r²SCAN with spin–orbit coupling", "program": "dft", "known_error": "In our tests on 11 semiconductors with no atom heavier than tellurium, r²SCAN's split-off energies were typically 5% under the measured ones (in Carrier and Wei, arXiv:cond-mat/0403409), while its gaps are usually too narrow, and its spin splittings have had only one test against measurement (Sakano et al., arXiv:1205.3005)."}, "notes": ["The bands, and so the gap, were made self-consistent with spin–orbit coupling, with no atom moved.", "The crystal has an inversion, which with time reversal keeps every level twofold, so no band's spins are split.", "Coordinates of k are in the reciprocal axes of the conventional cell.", "The remaining notes are on the crystal's structure and ground state.", "In a wide-gap oxide of Ti, V, Nb, Ta, Mo or W, the gap in r²SCAN is typically 0 to 15% below the measured edge of absorption, by our tests."], "structure": {"cell": {"a": 9.336, "b": 11.124, "c": 6.507, "beta": 115.62}, "sites": [["Sr", "4e", 0, 0.1045, 0.25], ["Cd", "4e", 0, 0.7842, 0.25], ["Ti", "8f", 0.1467, 0.426, 0.1862], ["O", "8f", 0.1073, 0.2729, 0.096], ["O", "8f", 0.1151, 0.4618, 0.4522], ["O", "8f", 0.139, 0.0717, 0.6745]], "relaxed_in": "r²SCAN", "starting_structure": "a calculated one from the Alexandria database"}, "values": {"r²SCAN_gap_without_the_coupling_eV": 3.7, "r²SCAN_gap_with_the_coupling_eV": 3.7, "valence_top_at": "zone-boundary point k = (0, 1, 0)", "conduction_bottom_at": "Γ", "valence_spin_splitting_meV": 0, "valence_spin_splitting_coefficient_α_eV_Å": 0, "conduction_spin_splitting_meV": 0, "conduction_spin_splitting_coefficient_α_eV_Å": 0}, "ground_state": {"method": "r²SCAN", "program": "dft", "energy_above_hull_meV_per_atom": 89, "magnetic_order": "none"}, "notes_on_the_results": {"notes": ["Without the coupling, neither edge is a threefold level that lies clear of the other bands, so no split-off energy is given."]}, "run_times": {"this_property": ["r²SCAN+SOC single point with band energies (20 atoms, 36 k-points, with a search for the band edges over many further k-points): 28 s on 16 vCPUs (Intel Xeon)."]}}